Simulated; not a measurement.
{"formula": "VCrAlC", "space_group": "P-6m2", "property": "Bader charges", "method": {"name": "r²SCAN, with Bader's analysis of the density", "program": "our DFT code", "known_error": "In our tests on over 100 crystals, our DFT code's and VASP's mean charges of an element differed by 0.01 e in the median, and by about 0.3 e at most, in perchlorates, where our DFT code's match a calculation with all the electrons."}, "notes": ["Sites are numbered by element in the order of the structure's list, and are given only where an element's atoms differ by 0.05 e or more.", "A Bader charge is not an oxidation state: in a salt it's usually smaller, and in an alloy it also counts how the atoms share the space.", "Our own script averages the atoms' charges, and gives any maximum of the density on a bond between two like atoms of a non-metal or metalloid to those atoms.", "Electrons between the atoms, as in an electride, count as an atom's unless the density has a maximum there.", "The remaining notes are on the crystal's structure and ground state.", "r²SCAN puts the magnetic metals Cr, Fe and Co too low in energy beside many of their compounds, so one that has been made can seem unstable, most of all where that element is among its competing phases.", "r²SCAN can give a metal moments that are too large, or that the real one lacks, and can choose the wrong order."], "caution": "The crystal's structure or ground state is in some doubt; see the notes after the results.", "structure": {"cell": {"a": 2.877, "c": 12.938}, "sites": [["V", "2g", 0, 0, 0.3335], ["Cr", "2h", "1/3", "2/3", 0.1628], ["Al", "1a", 0, 0, 0], ["Al", "1d", "1/3", "2/3", 0.5], ["C", "2i", "2/3", "1/3", 0.2467]], "relaxed_in": "r²SCAN", "starting_structure": "a calculated one from the Open Quantum Materials Database"}, "values": {"mean_charges_e": {"V": 1.02, "Cr": 0.64, "Al": -0.01, "C": -1.65}, "charges_of_unlike_sites_e": {"Al1": 0.25, "Al2": -0.27}, "mean_basin_volumes_Å3": {"V": 10.2, "Cr": 11.1, "Al": 15.2, "C": 9.9}}, "ground_state": {"method": "r²SCAN", "program": "our DFT code", "energy_above_hull_meV_per_atom": 61, "magnetic_order": "antiferromagnetic"}, "notes_on_the_results": {"notes": ["The remaining notes are on the crystal's structure and ground state.", "A non-collinear magnetic order, of which none was calculated, is likely to be lower.", "In its magnetic order, a distortion strains the crystal by up to 0.3% and shifts atoms by up to 0.01 Å, which is averaged out in the structure that is given."]}, "run_times": {"this_property": ["Our DFT code, r²SCAN single point with Bader charges (32 atoms, 400 k-points, spin-polarised): 7.3 min on 16 vCPUs (Intel Xeon)."]}}